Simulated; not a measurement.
{"series": "exchange with a surface group, as the crystal changes (reaction: In(CH₃)₃(g) + H* → In(CH₃)₂* + CH₄(g); face: (0001); cover of the other sites: H)", "what_changes": "the crystal", "about": "These values are gathered from the members' own records, and the series may have further members that aren't given here. A pair of members is compared in the methods that have both. The methods disagree on it if two put it in opposite orders, each by more than any stated margin, and it's otherwise too close to tell if one is within that margin. Signs are counted likewise. A percentage is null where the mean size is within the margin. Agreement between methods doesn't show that they're right.", "quantities": [{"quantity": "the saddle's energy from the gas, in eV", "methods_and_checks": ["Plane-wave PAW DFT on slabs in the DFT code, with no zero-point terms. A learned potential proposed the structures, r²SCAN+rVV10 converged them, and any other method is a single point on those. This sort of step hasn't been checked against measurements. Where 17 of our saddles' energies from the gas were set against experiments, mostly for small molecules on silicon and metals, r²SCAN+rVV10 was off by 0.38 eV on average (70% of their mean size), and too low in 16. On the same structures the error was 0.30 eV (55%) in rev-vdW-DF2, 0.28 eV (51%) in RPBE. RPBE has no dispersion term, so can put a state that dispersion binds, as it does a large adsorbed molecule, far too high. The methods' agreement is therefore also counted without it."], "members": [{"member": "AlN, at a surface Al atom, with one top atom in four uncovered", "note": "No path was found."}, {"member": "GaN, at a surface Ga atom, with one top atom in four uncovered", "note": "Its own record lists a doubt.", "r²SCAN+rVV10": 0.69, "HSE06-D3(BJ)": 0.66, "rev-vdW-DF2": 0.76, "RPBE": 1.77}, {"member": "InN, at a surface In atom, with one top atom in four uncovered", "note": "Its own record lists a doubt. One of its states has partly filled levels, and so no true spin state.", "r²SCAN+rVV10": -0.05, "HSE06-D3(BJ)": -0.02, "rev-vdW-DF2": 0.07, "RPBE": 1.02}], "agreement": {"margin": 0.03, "all methods but RPBE": {"on_each_member's_sign": {"agree": 1, "disagree": 1}, "on_each_pair's_order": {"agree": 1, "disagree": 0}}, "all methods": {"on_each_member's_sign": {"agree": 1, "disagree": 1}, "on_each_pair's_order": {"agree": 1, "disagree": 0}}, "HSE06-D3(BJ) against r²SCAN+rVV10": {"on_each_member's_sign": {"agree": 1, "disagree": 0, "too_close_to_tell": 1}, "on_each_pair's_order": {"agree": 1, "disagree": 0}, "mean_difference": 0.0, "mean_absolute_difference_as_percent_of_the_mean_size": 8.1, "mean_absolute_difference_in_changes_between_members_as_percent_of_their_mean_size": 8.1}, "rev-vdW-DF2 against r²SCAN+rVV10": {"on_each_member's_sign": {"agree": 1, "disagree": 1}, "on_each_pair's_order": {"agree": 1, "disagree": 0}, "mean_difference": 0.095, "mean_absolute_difference_as_percent_of_the_mean_size": 25.7, "mean_absolute_difference_in_changes_between_members_as_percent_of_their_mean_size": 6.8}, "RPBE against r²SCAN+rVV10": {"on_each_member's_sign": {"agree": 1, "disagree": 1}, "on_each_pair's_order": {"agree": 1, "disagree": 0}, "mean_difference": 1.08, "mean_absolute_difference_as_percent_of_the_mean_size": 290.5, "mean_absolute_difference_in_changes_between_members_as_percent_of_their_mean_size": 1.4}}}]}